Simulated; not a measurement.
{"formula": "La2MgNbO6", "space_group": "P2_1/c", "property": "a calculation that gave no result", "of": {"calculation": "magnetocrystalline anisotropy", "settings": {"functional": "r2SCAN", "self-consistent": false}}, "method": {"name": "magnetocrystalline anisotropy, for the crystal as relaxed in r²SCAN", "program": "dft"}, "notes": ["The remaining notes are on the crystal's structure and ground state.", "r²SCAN can choose the wrong magnetic order, or give one to a crystal that really has none."], "caution": "The crystal's structure or ground state is in some doubt; see the notes after the results.", "structure": {"cell": {"a": 5.682, "b": 5.663, "c": 9.807, "beta": 125.52}, "sites": [["La", "4e", 0.2433, 0.0525, 0.7513], ["Mg", "2a", 0, 0, 0], ["Nb", "2d", 0.5, 0, 0.5], ["O", "4e", 0.1639, 0.1981, 0.4587], ["O", "4e", 0.2418, 0.7093, 0.4478], ["O", "4e", 0.3405, 0.0119, 0.2517]], "relaxed_in": "r²SCAN", "starting_structure": "a calculated one from the Materials Project"}, "ground_state": {"method": "r²SCAN", "program": "dft", "energy_above_hull_meV_per_atom": 32, "magnetic_order": "ferromagnetic", "kind_of_order_is_decided_in_this_method": false}, "notes_on_the_results": {"notes": ["The anisotropy is not settled, since second variation couldn't be solved, and self-consistent runs alone aren't made for an order of so low a symmetry. The finest k-mesh has 75 points, with a smearing of 0.05 eV.", "The remaining notes are on the crystal's structure and ground state.", "The magnetic order is undecided, since the lowest states are too close to rank with confidence.", "The gap depends on the order: in r²SCAN and on the same k-points, another state, with opposed spins and no net moment, has a gap that is 0.09 eV wider.", "Without a U, the gap in r²SCAN of a compound with moments on an open d shell can be several times too narrow."]}, "run_times": {"this_calculation": ["r²SCAN single point with force-theorem magnetic anisotropy, stopped by an error (20 atoms, 75 k-points, spin-polarised): 35 s on 16 vCPUs (AMD EPYC).", "r²SCAN single point (20 atoms, 75 k-points, spin-polarised): 20 s on 16 vCPUs (AMD EPYC).", "pymatgen, Ewald sums of magnetic dipoles: 1 s on 4 vCPUs (AMD EPYC).", "Together these used 15 vCPU-minutes."]}}